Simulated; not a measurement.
{"formula": "La3AgZn2", "space_group": "P4/mmm", "property": "surface energy and work function", "of": {"face": "(1 0 0)", "termination": "half a plane of La, with AgZn2 at 1.89 Å beneath it as cut"}, "method": {"name": "r²SCAN on a slab", "program": "dft", "known_error": "In our r²SCAN tests on four faces of Fe and Ni, work functions were 0.25 to 1.0 eV too low, and Fe's mean surface energy matched measurement; other magnets' are untested."}, "notes": ["The slab was started in the crystal's magnetic order, and no other was tried at the face.", "The surface stress is rough: in our test on one face of a metal, it went from 0.8 to 1.9 N/m with the mesh and the thickness.", "The cut leaves half of one plane on each side, and a face that ends in a whole plane can have very different values.", "The cut breaks 18.8 La–Zn (3.23 to 3.25 Å), 9.4 La–Ag (3.32 Å), 9.4 La–La (3.79 to 3.93 Å) and 2.4 Ag–Ag (3.79 Å) bonds per nm², for the two new faces together.", "The slab is bare and stoichiometric. A learned potential (PET-OMat) chose its cut and starting positions, from which r²SCAN relaxed it. A reconstruction may have been missed, and no other thickness was tried."], "caution": "The crystal's structure or ground state is in some doubt; see the notes after the results.", "values": {"surface_energy_J_per_m2": 1.13, "work_function_eV": 3.12, "tensile_surface_stress_averaged_over_directions_N_per_m": 0.2, "outer_atoms_move_out_from_slab_middle_A": {"La": {"least": -0.38, "greatest": -0.28}}}, "structure": {"cell": {"a": 3.789, "c": 11.225}, "sites": [["La", "1a", 0, 0, 0], ["La", "2g", 0, 0, 0.3249], ["Ag", "1d", 0.5, 0.5, 0.5], ["Zn", "2h", 0.5, 0.5, 0.1611]], "relaxed_in": "r²SCAN", "starting_structure": "a calculated one from the Alexandria database", "slab": {"atoms": 36, "thickness_A": 11.4, "surface_cell": {"a": 3.79, "b": 22.45, "gamma": 90.0}}}, "ground_state": {"method": "r²SCAN", "program": "dft", "energy_above_hull_meV_per_atom": 0, "magnetic_order": "ferromagnetic", "kind_of_order_is_decided_in_this_method": false}, "notes_on_the_results": {"notes": ["Another cut of this face gives 1.09 J/m², as the mean of its two sides.", "The remaining notes are on the crystal's structure and ground state.", "The magnetic order is undecided, since the lowest states are too close to rank with confidence. DFT often gives a metal weak moments that the real one lacks, so this one's may not be real."]}, "run_times": {"this_property": ["The learned potential PET-OMat, first guess at the structure, which DFT may not use (6 atoms): 8 s on 4 vCPUs (Intel Xeon).", "The learned potential PET-OMat, screening and relaxations of candidate slabs, 3 runs (at most 96 atoms): from 18 s (1 face) to 2.5 min (14 faces) on 16 vCPUs, summing to 3.8 min.", "r²SCAN relaxation in a fixed cell, 5 runs (spin-polarised, cell with vacuum): from 27 s (6 atoms, 100 k-points, 4 steps) to 8.9 min (36 atoms, 20 k-points, 5 steps) on 16 vCPUs, summing to 21 min.", "r²SCAN single point, 9 runs (spin-polarised): from 23 s (6 atoms, 1,350 k-points) to 3.8 min (18 atoms, 75 k-points, cell with vacuum) on 16 vCPUs, summing to 17 min.", "r²SCAN single point (6 atoms, 225 k-points, spin-polarised, cell with vacuum): 91 s on 4 vCPUs (Intel Xeon).", "Together these used 11 vCPU-hours.", "These runs were for 5 cuts of its faces together."]}}